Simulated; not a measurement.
{"material": "amorphous Ge₂₄Se₆₃S₇Te₆", "family": "infrared chalcogenide glasses", "design": {"base": "Se", "second": "Ge", "second_percent": 24, "third": "Te", "third_percent": 6, "fourth": "S", "fourth_percent": 7}, "nominal_atomic_percent": {"Ge": 24.0, "S": 7.0, "Se": 63.0, "Te": 6.0}, "method": "One cell of this glass, which learned potentials quenched from the melt and DFT then relaxed. One cell's values scatter about the glass's. The melts were cooled under a load, which was chosen to bring six trial glasses near their measured densities. So fast a quench leaves more disorder than a real glass has, and the composition may really crystallise or unmix. VASP then calculated the cells in r²SCAN+rVV10 at one k-point, without spin. A cell counts as relaxed if no force is over 0.15 eV/Å. A learned potential proposes how the ions follow a strain or a field, and directions in which it slides are pinned. That can leave one cell's modulus a fifth too high. The moduli are Voigt's averages, an upper bound. Neighbours are counted within 0.4 Å of the sum of their covalent radii but not across four-membered rings, and their means are over the atoms. The mean bond length averages each kind of bond's median. The formation energy is from the elements' crystals and molecules, whose runs had their own cutoff and k-meshes, with no correction. The electrons' responses are plain r²SCAN's. The spectrum is of independent electrons on a finer mesh, with the empty bands raised by HSE06's shift. Tauc's line is fitted where α is 100,000 to 400,000 per cm. The index is at 1550 nm, from that spectrum alone. The index leaves out the defects' absorption, below the Tauc gap or under 0.25 eV in r²SCAN. A nearly gapless cell's index can be a fifth from the others'.", "check_against_measurements": {"summary": "Against measurements on chalcogenide films and glasses, this method's mean error, and its root-mean-square error in a change, were: density 3% low and 4% (32 cases, and 1 with no value); Young's modulus 14% low and 20% (32 cases); index 7% high and 11% (18 cases); dielectric constant κ 4% high and 24% (8 cases, and 2 with no value); Tauc gap 22% low and 29% (27 cases). Over amorphous materials of all sorts, they were 1% high and 2% for 50 bond lengths, and 1% high and 13% for 53 coordination numbers. Between like materials the Tauc gap did no better than predicting no change. There were too few cases to judge dielectric constant κ. No formation energy or thermal conductivity was compared.", "properties": {"density": {"bar": "met", "least_change_taken_as_resolved": "10%"}, "Young's modulus": {"bar": "missed, with an error in a change of 20%, against a bar of 13% and 44% for predicting no change", "least_change_taken_as_resolved": "22%"}, "refractive index": {"bar": "missed, with an error in a change of 11%, against a bar of 3.5% and 22% for predicting no change", "least_change_taken_as_resolved": "13%"}, "mean bond length": {"bar": "missed, with an error in a change of 2.7% among films, against a bar of 2% and 22% for predicting no change", "least_change_taken_as_resolved": "4%"}, "mean coordination number": {"bar": "missed, with an error in a change of 13% (15% among films), against a bar of 10% and 69% for predicting no change", "least_change_taken_as_resolved": "17%"}}, "failed": {"Tauc gap, between like materials": "an error in a change of 29%, against a bar of 9% and 24% for predicting no change"}}, "atoms_in_the_cell": {"Ge": 24, "S": 7, "Se": 63, "Te": 6}, "density_g_per_cm3": 4.099, "youngs_modulus_gpa": 11.319, "mean_coordination": 2.5, "mean_bond_length_angstrom": 2.382, "formation_energy_ev_per_atom": -0.14, "static_dielectric_constant": 11.095, "refractive_index": 2.531, "tauc_gap_ev": 1.535, "bulk_modulus_gpa": 11.23, "shear_modulus_gpa": 4.249, "electronic_dielectric_constant": 6.317, "hse06_gap_between_levels_at_gamma_ev": 1.757, "failures": [], "structure_from_the_learned_potential": {"cubic_cell_side_angstrom": 14.644, "positions_angstrom": {"Ge": [[2.089, 6.54, 4.532], [1.276, 0.145, 1.919], [0.788, 12.583, 4.405], [10.544, 2.602, 0.226], [8.431, 14.18, 4.984], [11.655, 8.584, 3.628], [12.129, 10.514, 12.541], [6.924, 2.602, 14.084], [4.47, 0.333, 0.918], [9.362, 11.231, 3.465], [5.504, 7.33, 5.261], [13.443, 5.569, 3.038], [11.888, 0.604, 8.89], [4.668, 13.279, 10.054], [9.451, 8.703, 12.954], [4.33, 1.432, 8.754], [1.801, 2.169, 14.029], [6.107, 3.643, 11.273], [7.45, 7.129, 11.302], [5.807, 1.935, 5.467], [1.803, 7.626, 11.112], [11.131, 1.14, 12.244], [6.169, 10.123, 9.617], [1.537, 5.079, 13.624]], "S": [[0.111, 1.063, 0.322], [11.613, 8.533, 13.43], [8.822, 12.036, 5.483], [2.43, 3.885, 0.657], [13.528, 7.803, 2.749], [6.53, 1.074, 1.064], [3.146, 1.183, 2.534]], "Se": [[6.243, 0.071, 8.959], [7.48, 11.704, 10.816], [3.661, 1.904, 6.509], [5.408, 8.301, 10.961], [11.834, 2.653, 2.14], [14.515, 6.534, 14.322], [3.208, 6.381, 12.589], [13.852, 0.678, 10.217], [2.863, 12.936, 5.431], [12.353, 2.103, 7.081], [13.839, 11.462, 5.76], [14.381, 14.547, 3.632], [0.958, 11.347, 11.748], [4.343, 3.605, 9.701], [4.266, 11.282, 8.828], [4.555, 12.634, 1.442], [7.52, 6.175, 5.728], [1.029, 10.985, 2.586], [14.524, 2.701, 7.843], [5.356, 4.275, 13.448], [11.563, 13.271, 7.596], [12.613, 10.61, 10.17], [6.096, 14.333, 4.761], [7.768, 5.048, 10.268], [13.183, 4.638, 0.869], [5.846, 9.534, 6.126], [7.592, 2.652, 6.891], [3.106, 6.92, 2.425], [11.556, 4.818, 4.319], [12.897, 14.22, 12.087], [9.151, 0.838, 6.843], [13.655, 8.056, 9.016], [11.692, 3.333, 12.91], [0.783, 11.015, 7.456], [9.782, 7.77, 2.383], [0.97, 3.261, 12.162], [7.481, 9.27, 7.799], [8.802, 10.681, 14.061], [8.254, 9.133, 3.529], [11.412, 8.519, 5.987], [2.532, 10.597, 5.966], [8.555, 12.84, 1.92], [2.642, 7.125, 8.953], [0.906, 8.201, 5.655], [4.92, 8.241, 3.108], [9.31, 8.431, 10.569], [11.702, 10.916, 3.111], [14.083, 7.236, 11.23], [2.733, 14.636, 9.795], [7.178, 1.623, 11.939], [0.716, 4.642, 4.143], [5.535, 3.506, 3.667], [14.15, 4.419, 9.39], [3.504, 0.582, 13.424], [8.585, 3.92, 0.482], [14.159, 11.145, 13.605], [7.944, 7.055, 13.642], [9.961, 1.077, 10.178], [10.365, 12.053, 12.951], [2.53, 9.698, 12.128], [9.649, 14.631, 2.993], [9.878, 0.448, 14.131], [3.832, 5.822, 5.998]], "Te": [[11.942, 6.052, 6.538], [10.512, 11.418, 8.958], [2.09, 12.399, 0.806], [5.604, 12.498, 12.35], [0.467, 6.31, 7.698], [7.707, 4.769, 3.586]]}}, "structure_relaxed_by_dft": {"cubic_cell_side_angstrom": 14.616, "positions_angstrom": {"Ge": [[2.15, 6.724, 4.185], [1.194, 14.287, 1.664], [0.846, 12.121, 4.305], [10.543, 2.582, 0.232], [8.294, 14.141, 4.987], [11.631, 8.529, 3.622], [12.187, 10.73, 12.441], [6.918, 2.686, 14.234], [4.408, 0.321, 0.89], [9.394, 11.232, 3.494], [5.372, 7.41, 5.355], [13.403, 5.539, 2.888], [11.78, 0.753, 8.641], [4.539, 13.096, 10.348], [9.662, 8.675, 12.907], [4.235, 1.26, 8.944], [1.723, 1.989, 13.902], [6.138, 3.629, 11.356], [7.612, 7.043, 11.407], [5.605, 1.819, 5.634], [1.611, 7.529, 11.054], [11.11, 1.289, 12.097], [6.056, 9.971, 9.857], [1.512, 4.946, 13.492]], "S": [[0.066, 0.75, 0.104], [11.836, 8.736, 13.383], [8.746, 12.004, 5.497], [2.34, 3.721, 0.562], [13.426, 7.763, 2.572], [6.387, 1.245, 1.264], [2.859, 1.021, 2.383]], "Se": [[6.075, 14.396, 9.048], [7.421, 11.72, 10.727], [3.486, 1.799, 6.745], [5.561, 8.256, 11.429], [11.961, 2.55, 2.06], [14.515, 6.472, 14.203], [3.136, 6.148, 12.281], [13.822, 0.894, 9.834], [2.623, 13.55, 4.898], [12.063, 2.279, 6.796], [14.4, 11.304, 6.288], [14.077, 13.68, 3.12], [1.066, 11.263, 11.715], [4.346, 3.47, 9.813], [3.919, 10.94, 9.452], [4.705, 12.626, 1.406], [7.307, 6.186, 6.006], [1.531, 10.194, 3.06], [14.402, 2.536, 6.971], [5.493, 4.448, 13.51], [11.628, 13.322, 7.421], [12.627, 10.614, 10.068], [5.953, 14.257, 4.74], [7.677, 5.046, 10.176], [13.245, 4.582, 0.718], [5.49, 9.611, 6.28], [7.388, 2.494, 7.07], [3.456, 6.735, 2.212], [11.544, 4.653, 4.107], [12.975, 14.469, 11.767], [8.917, 0.671, 6.973], [13.376, 7.771, 8.977], [11.433, 3.511, 12.822], [0.994, 12.676, 7.814], [9.682, 7.714, 2.511], [0.759, 3.147, 12.106], [7.207, 9.299, 7.865], [8.842, 10.63, 13.975], [8.259, 9.153, 3.687], [11.559, 8.428, 5.991], [3.108, 12.35, 6.859], [8.614, 12.85, 1.916], [2.392, 7.443, 8.82], [1.36, 8.748, 5.102], [5.097, 8.168, 3.086], [9.37, 8.413, 10.534], [11.724, 10.871, 3.203], [13.92, 6.888, 11.127], [2.62, 14.524, 10.116], [7.285, 1.678, 12.119], [0.715, 4.823, 4.09], [5.282, 3.476, 3.937], [0.236, 4.079, 8.648], [3.619, 0.646, 13.309], [8.61, 3.794, 0.856], [14.159, 11.613, 13.473], [8.403, 6.846, 13.668], [9.918, 1.219, 10.037], [10.247, 12.072, 12.759], [2.206, 9.358, 12.463], [9.595, 0.044, 3.064], [10.042, 0.402, 14.038], [3.59, 5.953, 5.936]], "Te": [[11.883, 5.896, 6.38], [10.572, 11.549, 8.874], [2.304, 12.042, 0.768], [5.779, 12.426, 12.548], [0.335, 6.433, 7.432], [7.451, 4.747, 3.891]]}}, "run_times": ["melt and quench on a learned NEP in LAMMPS, and an anneal on PET-MAD-S 1.6, 6 runs (100 atoms): 1,304 to 1,513 s each on 4 vCPUs (AMD EPYC).", "r²SCAN+rVV10 relaxation in VASP, 6 runs (100 atoms): 946 to 4,475 s each on 16 vCPUs (AMD EPYC, Intel Xeon).", "r²SCAN response to a field in VASP, 4 runs (100 atoms): 1,341 to 4,858 s each on 16 vCPUs (AMD EPYC, Intel Xeon).", "r²SCAN+rVV10 force constants in VASP, 4 runs (100 atoms): 846 to 1,056 s each on 16 vCPUs (AMD EPYC).", "r²SCAN+rVV10 elastic constants in VASP, 6 runs (100 atoms): 1,111 to 3,135 s each on 16 vCPUs (AMD EPYC).", "HSE06 levels in VASP, 4 runs (100 atoms): 227 to 371 s each on 16 vCPUs (AMD EPYC, Intel Xeon).", "r²SCAN optical spectrum in VASP, 4 runs (100 atoms): 799 to 1,051 s each on 16 vCPUs (AMD EPYC)."]}